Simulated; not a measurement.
{"formula": "BaTi6O12", "space_group": "C2/m", "property": "lattice thermal conductivity", "of": {"temperature_K": 300}, "method": {"name": "harmonic phonons by finite displacements in r²SCAN+U", "program": "Our DFT code for the forces and phonopy 4.13 for the interpolation, with our own scripts for the force constants and sums", "known_error": "In our tests of r²SCAN, 11 of 136 crystals with a measured structure had an imaginary mode, and in 7 crystals whose lowest mode was at 20i to 73i cm⁻¹, VASP's lay within 9 cm⁻¹ of it."}, "notes": ["The remaining notes are on the crystal's structure and ground state.", "r²SCAN+U can choose the wrong magnetic order, or give one to a crystal that really has none.", "A U can give moments to a compound with one d electron that really has none, as it does the metal SrVO₃, and VO₂, whose ions really pair."], "caution": "The crystal's structure or ground state is in some doubt; see the notes after the results.", "values": {"conductivity_W_per_m_K": null}, "structure": {"cell": {"a": 14.219, "b": 8.905, "c": 9.98, "beta": 133.34}, "sites": [["Ba", "4g", 0, 0.2232, 0], ["Ti", "4i", 0.1632, 0, 0.8194], ["Ti", "4i", 0.3518, 0, 0.5215], ["Ti", "8j", 0.1459, 0.1602, 0.4775], ["Ti", "8j", 0.1638, 0.3398, 0.8151], ["O", "4i", 0.1498, 0, 0.6159], ["O", "4i", 0.1579, 0, 0.3468], ["O", "4i", 0.1977, 0, 0.0514], ["O", "4i", 0.464, 0, 0.2843], ["O", "8j", 0.0402, 0.1669, 0.7252], ["O", "8j", 0.1554, 0.3345, 0.6151], ["O", "8j", 0.1621, 0.3373, 0.3589], ["O", "8j", 0.2076, 0.3379, 0.0552]], "relaxed_in": "r²SCAN+U (U = 1.4 eV on Ti)", "starting_structure": "a calculated one from the Materials Project"}, "ground_state": {"method": "r²SCAN+U", "program": "our DFT code", "energy_above_hull_meV_per_atom": 0, "magnetic_order": "ferromagnetic", "kind_of_order_is_decided_in_this_method": false}, "notes_on_the_results": {"notes": ["No conductivity was calculated, since the Boltzmann equation needs every phonon to be real.", "There are imaginary modes at 6 of the 6 wavevectors that were calculated. The lowest calculated mode is 391i cm⁻¹ at Γ. It has 88% of its kinetic energy on O and 12% on Ti. O moves furthest. So the crystal, as calculated, would distort at 0 K.", "The remaining notes are on the crystal's structure and ground state.", "The magnetic order is undecided, since the lowest states are too close to rank with confidence."]}, "run_times": {"this_property": ["Our DFT code, r²SCAN+U single point, 277 runs (spin-polarised): from 82 s (38 atoms, 128 k-points) to 22 min (76 atoms, 64 k-points) on 16 vCPUs, summing to 29 h.", "Our DFT code, PBEsol+U single point (38 atoms, 24 k-points, spin-polarised): 74 s on 4 vCPUs (Intel Xeon).", "Our DFT code, PBEsol+U single point, 2 runs (38 atoms, spin-polarised): 47 s (128 k-points) and 1.7 min (96 k-points) on 16 vCPUs (Intel Xeon).", "Our DFT code, PBEsol+U relaxation (38 atoms, 45 k-points, spin-polarised, 8 steps): 49 s on 16 vCPUs (Intel Xeon).", "Our DFT code, PBEsol+U single point with band energies, 2 runs (38 atoms, 96 k-points, spin-polarised): 52 s (bands at 40 k-points) and 1.8 min (bands at 80 k-points) on 16 vCPUs (Intel Xeon).", "Our DFT code, PBEsol+U DFPT permittivity and Born charges with their ground state, 2 runs (38 atoms, spin-polarised): 21 min (60 k-points, 144-point k-mesh for the field's response in a reduced basis) and 1.8 h (6×6×6 k-mesh, 6×6×6 k-mesh for the field's response in a reduced basis) on 32 vCPUs.", "phonopy, phonon spectrum and thermal properties from given force constants (38 atoms): 3 s on 4 vCPUs (AMD EPYC).", "phonopy, phonon density of states from given force constants (38 atoms): 3 s on 4 vCPUs (AMD EPYC).", "Together these used 539 vCPU-hours."]}}